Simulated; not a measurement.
{"formula": "In2S3", "space_group": "P-3m1", "property": "band gap", "method": {"name": "HSE06, without phonons or spin–orbit coupling, but for the values that name the coupling", "program": "dft", "known_error": "In our tests on 150 semiconductors to which it gave 1 to 4 eV, HSE06 missed the measured gap by 0.3 eV on average, and was up to about 1 eV too narrow in ionic ones."}, "notes": ["HSE06's band edges were sought on its k-mesh, at points where the ground state's bands lie at or near their edges, and where its own levels pointed to a narrower gap. So a place that symmetry doesn't fix is usually taken from those bands, and is only rough.", "Coordinates of k are in the reciprocal axes of the conventional cell."], "structure": {"cell": {"a": 3.801, "c": 9.056}, "sites": [["In", "2d", "1/3", "2/3", 0.1964], ["S", "1a", 0, 0, 0], ["S", "2d", "1/3", "2/3", 0.669]], "relaxed_in": "r²SCAN+rVV10", "starting_structure": "a calculated one from the Alexandria database"}, "values": {"band_gap_eV": 1.42, "gap_type": "indirect", "valence_top_at": "near k = (0.13, 0.13, 0)", "conduction_bottom_at": "M", "least_direct_gap_eV": 1.96, "least_direct_gap_at": "M", "band_gap_with_spin_orbit_eV": 1.42}, "measured": ["Measured on In2S3 (γ, P-3m1): optical gap 1.44 eV (300 K, Sb-doped, absorption).", "Measured on In2S3 (γ, P-3m1): optical gap 1.88 eV (300 K, As-doped, absorption).", "Measured on In2S3 (β, I41/amd): smallest direct gap 2.03 eV (300 K, optical).", "Measured on In2S3 (β, I41/amd): smallest direct gap 2.0 eV (300 K, optical)."], "ground_state": {"method": "r²SCAN+rVV10", "program": "dft", "energy_above_hull_meV_per_atom": 34, "band_gap_eV": 0.93, "magnetic_order": "none"}, "notes_on_the_results": {"notes": ["Spin–orbit coupling doesn't change the gap in r²SCAN on this structure, and so is taken not to change HSE06's.", "The remaining notes are on the crystal's structure and ground state.", "The crystal lies 34 meV per atom above another structure of this formula, a measured one (COD 4000813) in space group I4_1/amd."]}, "run_times": {"this_property": ["HSE06 single point with band energies (5 atoms, 144 k-points, bands at 4 k-points): 13 s on 16 vCPUs (AMD EPYC).", "r²SCAN single point, 2 runs (5 atoms): 5 s (72 k-points) and 7 s (400 k-points) on 4 vCPUs (AMD EPYC).", "r²SCAN single point with band energies, 3 runs (5 atoms, 243 k-points): from 5 s (bands at 22 k-points) to 8 s (bands at 140 k-points) on 4 vCPUs (AMD EPYC), summing to 20 s.", "r²SCAN+SOC single point with band energies (5 atoms, 144 k-points, with a search for the band edges over many further k-points): 7 s on 16 vCPUs (AMD EPYC).", "Together these used 7.5 vCPU-minutes.", "Of these, the runs added for a study of the band edges with spin–orbit coupling (methods run: r²SCAN, r²SCAN+SOC) used 4.0 vCPU-minutes.", "A calculation may also rest on runs that weren't added for it."]}}